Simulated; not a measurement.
{"step": "Al(CH3)ClI* → AlClI* + CH3*", "face": "η₂-CuAl(001)", "about": "Part of a network of reactions for the thermal atomic layer deposition of CuAl on itself. The slab was cut from the crystal at rev-vdW-DF2's lattice (a = 12.064, b = 4.085, c = 6.914 Å), and is 11.3 Å thick, with its lowest 70% of atoms held and Al and Cu outermost. That cell is monoclinic, with β = 124.9°. In rev-vdW-DF2 it had the lowest surface energy of 43 endings of 6 low-index faces that aren't polar, each in its smallest cell, at chemical potentials midway between those of the film's equilibria with its two neighbouring solids. In rev-vdW-DF2's tests of this slab with Cl, CO and an adatom, a finer k-mesh than the energies' moved an energy of adsorption by up to 0.02 eV (1.6%), a wider cell (where the site was the same) by 0.01 eV (1.1%), and more held layers by 0.05 eV (3.6%), where the percentages are of those energies' mean size. The film is taken to be this form of the crystal, though it may grow in another, or be amorphous.", "method": "Plane-wave PAW DFT in our DFT code. rev-vdW-DF2 made the structures and vibrations, from starts that learned potentials proposed, and r²SCAN+rVV10, optB88-vdW and RPBE are single points on those structures. optB88-vdW is close kin to rev-vdW-DF2, so their agreement shows little, and RPBE has no dispersion, so it binds large fragments too weakly. A star marks what is adsorbed. Each fragment is alone in its cell on a clean face, where a film that grows is crowded and rough. Energies are electronic, with no zero-point energy unless they say so. The slab is Al60Cu55, with its lowest 80 atoms held, in a cell of 1.23 nm² by 27.5 Å, with a dipole correction. Its k-mesh is 2×2 shifted for structures and 3×3 shifted for energies, which are extrapolated from a Gaussian smearing of 0.2 eV. Each energy had a search for lower electronic states. rev-vdW-DF2's also tested for a magnet, and the other methods have spin only where it found one. Wavenumbers are with the slab held still, so by the reduced mass the stretch of a bond to one of its atoms is too low, by up to about half where that atom is much the lighter. Reactants and products are each at their lowest found, and apart, from runs that aren't among those timed here. Free molecules and solids were relaxed in rev-vdW-DF2 too, in cells and meshes of their own, and each method has one cutoff for them and the slab. Atoms count as bonded within 1.22 times the sum of their covalent radii plus 0.1 Å, and hollows of different stacking aren't told apart.", "search": "The learned potential PET-MAD began 18 scans and 40 guesses with the bonds half made, and refined the lowest, which it also tried at 24 other places. Another learned potential climbed from 32 copies of the lowest tops. DFT tried 3 of the lowest paths, and a lower one may exist. Moves between sites and conformers are taken to be faster than the step. One calculator jumped between all these structures, which is the likely cause of any warning on its trajectory's energy.", "known_errors": ["Against 15 barriers of small molecules on Ru, Rh, Ir and NiAl, derived from measurements (three are those of functionals that match molecular beams, one of them RPBE), the mean absolute error was 0.41 eV (46% of the mean size) in rev-vdW-DF2, 0.50 (55%) in r²SCAN+rVV10, 0.35 (39%) in optB88-vdW and 0.16 (18%) in RPBE. On average rev-vdW-DF2 put the 7 from the gas 0.56 eV (77%) too low, the 5 splittings on the surface 0.29 eV (31%) too low and the 3 recombinations 0.28 eV (22%) too high. In rev-vdW-DF2, 29 differences between them of over 0.2 eV (0.87 on average) were 58% off, and 86% had the right sign. So rev-vdW-DF2 missed our pass mark (0.2 eV and 25%, with differences under 50% off and 85% right in sign). RPBE met it. Trends between faces are barely tested. No measured case had a halogen, a precursor or a large ligand, or was on Mo or a silicide.", "In all 26 whole reactions that were checked against tabulated enthalpies (of metal halides, carbonyls and RuO₄), all four methods put the way from the gaseous precursor to the film too far uphill, by a mean 1.6 to 1.9 eV a molecule (47% to 57% of the mean size). Their spread doesn't show this error, and how it's shared among the steps is unknown.", "A random 162 steps were searched again on PET-MAD alone, about three times as hard and from another seed. In rev-vdW-DF2 its top was over 0.1 eV lower (about 14% of a typical barrier) in 24, and that much higher in 11. Only 10 of the lower ones were converged saddles that lead to the products, and those were at most 0.5 eV lower.", "As a test of the program alone, VASP made r²SCAN+rVV10 single points on the same structures for 1099 steps of smaller fragments without spin. Its barriers differed from our DFT code's by a mean 0.004 eV (0.6% of their mean size), and by at most 0.03."], "outcome": "In DFT a rough band between a minimum of the reactants and one of the products showed no saddle above both, so the top is the highest minimum on it.", "top_above_the_reactants_eV": {"rev-vdW-DF2": 0.56, "r²SCAN+rVV10": 0.63, "optB88-vdW": 0.55, "RPBE": 0.58, "range": "0.08 eV, 14% of their mean size (0.08 eV without RPBE)"}, "top_above_the_free_molecule_eV": {"rev-vdW-DF2": -1.58, "r²SCAN+rVV10": -1.67, "optB88-vdW": -1.66, "RPBE": -0.69, "range": "0.98 eV, 70% of their mean size (0.09 eV without RPBE)", "signs": "agree"}, "reaction_energy_eV": {"rev-vdW-DF2": 0.2, "r²SCAN+rVV10": 0.31, "optB88-vdW": 0.19, "RPBE": 0.31, "range": "0.12 eV, 48% of their mean size (0.12 eV without RPBE)", "signs": "agree"}, "rates": {"about": "By transition-state theory, at kT/h over the highest in free energy of the top and the two sides, with no tunnelling, diffusion or count of equivalent paths. Where two fragments meet, a constant is per site, and is to be multiplied by both coverages. The adsorbate's atoms vibrate harmonically on a rigid slab, with imaginary modes and those under 50 cm⁻¹ raised to that, which understates the entropy of what is loosely bound.", "°C": [200, 300, 400], "forward": {"rev-vdW-DF2_zero_point_change_to_the_top_eV": -0.02, "rev-vdW-DF2_prefactor_over_the_top_at_300_°C_per_s": "3.1e+13", "log10_rate_constant_per_s": {"rev-vdW-DF2": [7.6, 8.7, 9.5], "r²SCAN+rVV10": [6.8, 8.1, 9.0], "optB88-vdW": [7.7, 8.8, 9.6], "RPBE": [7.4, 8.6, 9.4], "range": [0.9, 0.7, 0.6], "range_without_RPBE": [0.9, 0.7, 0.6]}}, "backward": {"rev-vdW-DF2_zero_point_change_to_the_top_eV": 0.0, "rev-vdW-DF2_prefactor_over_the_top_at_300_°C_per_s": "2.7e+13", "log10_rate_constant_per_s": {"rev-vdW-DF2": [9.6, 10.3, 10.9], "r²SCAN+rVV10": [10.0, 10.6, 11.1], "optB88-vdW": [9.6, 10.3, 10.8], "RPBE": [10.5, 11.1, 11.5], "range": [0.9, 0.8, 0.7], "range_without_RPBE": [0.4, 0.3, 0.3]}}, "from_the_gas": {"about": "Of an ideal gas that is trapped at every collision, and then either leaves or takes this step, on 15 sites a nm².", "collisions_per_site_and_s_at_10_Pa": [5600.0, 5100.0, 4700.0], "log10_chance_per_collision": {"rev-vdW-DF2": [0.0, 0.0, 0.0], "r²SCAN+rVV10": [0.0, 0.0, 0.0], "optB88-vdW": [0.0, 0.0, 0.0], "RPBE": [0.0, 0.0, -0.1], "range": [0.0, 0.0, 0.1], "range_without_RPBE": [0.0, 0.0, 0.0]}}}, "in_rev-vdW-DF2": {"apart": {"Al(CH3)ClI*": "Al to 2 Al and 1 Cu; Cl to 1 Al; I to 1 Al", "AlClI*": "Al to 3 Al and 2 Cu; Cl to 1 Al; I to 1 Al", "CH3*": "C to 1 Al"}, "along_the_path": {"before": {"eV_against_the_top_on_the_structures_mesh": -0.1, "parting_Al1–C2_Å": 2.18, "bonded": "Al to 1 Al and 1 Cu; C to 1 Al; I to 1 Al"}, "top": {"eV_against_the_top_on_the_structures_mesh": 0.0, "parting_Al1–C2_Å": 2.93, "bonded": "Al to 2 Al and 1 Cu; C to 1 Al; I to 1 Al"}, "after": {"eV_against_the_top_on_the_structures_mesh": 0.0, "parting_Al1–C2_Å": 2.93, "bonded": "Al to 2 Al and 1 Cu; C to 1 Al; I to 1 Al"}}, "at_the_top": {"bonds_to_the_slab_Å": {"Al1–Cu(s)": [2.3], "Al1–Al(s)": [3.05, 3.15], "C2–Al(s)": [2.02], "I7–Al(s)": [2.83]}, "own_bonds_Å": {"C2–H3": 1.1, "C2–H4": 1.11, "C2–H5": 1.1, "Al1–Cl6": 2.12, "Al1–I7": 2.7}, "bader_charge_e": -0.54, "bader_charges_e": {"Al1": 1.74, "C2": -0.74, "H3": 0.01, "H4": -0.0, "H5": -0.01, "Cl6": -0.81, "I7": -0.72}, "work_function_eV": {"clean": 4.09, "with_it": 4.56}, "d_band_centre_of_the_bonded_atoms_when_clean_eV": -3.45, "largest_move_of_a_slab_atom_Å": 0.37, "wavenumbers_cm-1": "22 32 35 69 76 79 92 145 154 173 268 447 514 576 638 1165 1389 1395 2898 2960 2995", "structure_Å": "Al1 0.00 0.00 2.21; C2 -0.87 2.80 2.23; H3 -1.46 2.26 2.99; H4 -1.27 3.83 2.21; H5 0.17 2.88 2.57; Cl6 -1.09 -0.52 3.96; I7 2.53 0.69 2.88; Cu(s) -0.13 -0.22 -0.08; Al(s) 2.38 0.02 0.14; Al(s) -1.11 2.14 0.34"}}, "notes": ["No barrier was sought between the gas and its adsorbed state."], "run_times": ["a search for a fragment's poses with the learned potential PET-MAD (122 atoms): 525 s on 16 vCPUs (AMD EPYC).", "a search for a step's saddles with the learned potential PET-MAD (122 atoms): 1,487 s on 16 vCPUs (Intel Xeon).", "rev-vdW-DF2 search for a saddle and its ends in our DFT code, with the learned potential PET-MAD choosing the steps, 2 runs (122 atoms): 261 to 2,108 s each on 16 vCPUs (AMD EPYC, Intel Xeon).", "rev-vdW-DF2 relaxation of a slab in our DFT code (115 atoms): 109 s on 16 vCPUs (Intel Xeon).", "rev-vdW-DF2 single point on a slab in our DFT code, with a search for lower electronic states, 3 runs (115 to 122 atoms): 61 to 696 s each on 16 vCPUs (AMD EPYC, Intel Xeon).", "r²SCAN+rVV10 single point on a slab in our DFT code, with a search for lower electronic states, 2 runs (115 to 122 atoms): 171 to 266 s each on 16 vCPUs (AMD EPYC).", "optB88-vdW single point on a slab in our DFT code, with a search for lower electronic states, 2 runs (115 to 122 atoms): 184 to 266 s each on 16 vCPUs (Intel Xeon).", "RPBE single point on a slab in our DFT code, with a search for lower electronic states, 2 runs (115 to 122 atoms): 43 to 49 s each on 16 vCPUs (AMD EPYC).", "searches for saddles and their ends with a learned potential, and not DFT (122 atoms): 10 s on one shared H100.", "rev-vdW-DF2 force constants of an adsorbate by finite differences in our DFT code, 2 runs (122 atoms): 384 to 743 s each on 16 vCPUs (AMD EPYC, Intel Xeon)."]}